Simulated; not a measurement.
{"formula": "Mg4SnSe6", "space_group": "Cc", "property": "electric field gradients and quadrupole couplings", "method": {"name": "r²SCAN+rVV10", "program": "dft", "known_error": "In our tests on 74 crystals, 83 quadrupole couplings of various elements lay typically 10% from the measured ones, and within 25% four times in five, though small ones can be far off."}, "notes": ["The gradients are for atoms at rest. Vzz is the tensor's principal value of largest size. A coupling is the size of eQVzz/h, for the isotope's tabulated quadrupole moment Q (Stone, IAEA, INDC(NDS)-0833, 2021). A site's number counts its element's sites in the structure's order.", "Spin–orbit coupling is left out, which can move the gradients at and beside Sn. In our tests it moved some heavy elements' by next to nothing, and Bi's in Bi₂Se₃ by over half.", "The remaining notes are on the crystal's structure and ground state.", "The gap in r²SCAN+rVV10 is typically 20 to 30% too narrow, by our tests."], "caution": "Some of these results are doubtful; see the notes after them.", "structure": {"cell": {"a": 12.886, "b": 7.339, "c": 13.01, "beta": 108.16}, "sites": [["Mg", "4a", 0, 0.1007, 0], ["Mg", "4a", 0.1253, 0.1031, 0.7897], ["Mg", "4a", 0.152, 0.3814, 0.4848], ["Mg", "4a", 0.3499, 0.1494, 0.1223], ["Sn", "4a", 0.4153, 0.2772, 0.7435], ["Se", "4a", 0.0331, 0.2228, 0.5891], ["Se", "4a", 0.1172, 0.2661, 0.2883], ["Se", "4a", 0.1707, 0.266, 0.9825], ["Se", "4a", 0.3288, 0.0164, 0.8035], ["Se", "4a", 0.345, 0.2156, 0.5418], ["Se", "4a", 0.3928, 0.4018, 0.2919]], "relaxed_in": "r²SCAN+rVV10", "starting_structure": "a calculated one from the Alexandria database"}, "values": {"sites": {"Mg1": {"Vzz_1e21_V_per_m2": 1.15, "asymmetry": 0.28, "Vzz_axis": "at 80° to its shortest bond (to Se)", "isotope": "25Mg", "quadrupole_coupling_size_MHz": 5.52, "highest_NQR_line_MHz": 1.63}, "Mg2": {"Vzz_1e21_V_per_m2": 0.71, "asymmetry": 0.84, "Vzz_axis": "at 69° to its shortest bond (to Se)", "isotope": "25Mg", "quadrupole_coupling_size_MHz": 3.41, "highest_NQR_line_MHz": 0.925}, "Mg3": {"Vzz_1e21_V_per_m2": 0.96, "asymmetry": 0.33, "Vzz_axis": "at 63° to its shortest bond (to Se)", "isotope": "25Mg", "quadrupole_coupling_size_MHz": 4.62, "highest_NQR_line_MHz": 1.36}, "Mg4": {"Vzz_1e21_V_per_m2": 0.91, "asymmetry": 0.08, "Vzz_axis": "towards a neighbouring Se", "isotope": "25Mg", "quadrupole_coupling_size_MHz": 4.38, "highest_NQR_line_MHz": 1.31}, "Sn": {"Vzz_1e21_V_per_m2": -6.82, "asymmetry": 0.97}, "Se1": {"Vzz_1e21_V_per_m2": -2.93, "asymmetry": 0.53}, "Se2": {"Vzz_1e21_V_per_m2": 24.1, "asymmetry": 0.32}, "Se3": {"Vzz_1e21_V_per_m2": -3.48, "asymmetry": 0.86}, "Se4": {"Vzz_1e21_V_per_m2": 29.3, "asymmetry": 0.41}, "Se5": {"Vzz_1e21_V_per_m2": 19.7, "asymmetry": 0.02}, "Se6": {"Vzz_1e21_V_per_m2": 29.2, "asymmetry": 0.29}}}, "ground_state": {"method": "r²SCAN+rVV10", "program": "dft", "energy_above_hull_meV_per_atom": 100, "magnetic_order": "none"}, "notes_on_the_results": {"notes": ["Where the asymmetry is near 1, Vzz's sign and axis say little."]}, "run_times": {"this_property": ["r²SCAN+rVV10 single point with electric field gradients (22 atoms, 64 k-points): 32 s on 16 vCPUs (AMD EPYC)."]}}